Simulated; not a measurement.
{"formula": "Li2IrPtCd2In2", "space_group": "P-4m2", "property": "electric field gradients and quadrupole couplings", "method": {"name": "r²SCAN", "program": "dft", "known_error": "These runs use's own PAW data, which differ from the ground state's."}, "notes": ["The gradients are for atoms at rest. Vzz is the tensor's principal value of largest size. A coupling is the size of eQVzz/h, for the isotope's tabulated quadrupole moment Q (Stone, IAEA, INDC(NDS)-0833, 2021). A site's number counts its element's sites in the structure's order.", "Spin–orbit coupling is left out, which can move the gradients at and beside Ir, Pt and In. In our tests it moved some heavy elements' by next to nothing, and Bi's in Bi₂Se₃ by over half.", "We haven't compared a gradient at Pt with measurement, so the known error doesn't cover it."], "caution": "Some of these results are doubtful; see the notes after them.", "structure": {"cell": {"a": 4.573, "c": 6.52}, "sites": [["Li", "1a", 0, 0, 0], ["Li", "1c", 0.5, 0.5, 0.5], ["Ir", "1b", 0.5, 0.5, 0], ["Pt", "1d", 0, 0, 0.5], ["Cd", "2g", 0, 0.5, 0.2488], ["In", "2g", 0, 0.5, 0.7557]], "relaxed_in": "r²SCAN", "starting_structure": "a calculated one from the Open Quantum Materials Database"}, "values": {"sites": {"Li1": {"Vzz_1e21_V_per_m2": 0.05, "asymmetry": 0.0, "isotope": "7Li", "quadrupole_coupling_size_MHz": 0.045, "highest_NQR_line_MHz": 0.023}, "Li2": {"Vzz_1e21_V_per_m2": -0.03}, "Ir": {"Vzz_1e21_V_per_m2": -1.23, "asymmetry": 0.0, "Vzz_axis": "along c", "isotope": "191Ir", "quadrupole_coupling_size_MHz": 24.3, "highest_NQR_line_MHz": 12.2}, "Pt": {"Vzz_1e21_V_per_m2": 2.32, "asymmetry": 0.0}, "Cd": {"Vzz_1e21_V_per_m2": -2.25, "asymmetry": 0.92}, "In": {"Vzz_1e21_V_per_m2": -4.55, "asymmetry": 0.89, "isotope": "115In", "quadrupole_coupling_size_MHz": 85.0, "highest_NQR_line_MHz": 13.2}}}, "ground_state": {"method": "r²SCAN", "program": "dft", "energy_above_hull_meV_per_atom": 7, "magnetic_order": "none"}, "notes_on_the_results": {"notes": ["At Ir, a coarser mesh of k-points changes the gradient by 18%.", "By Löwdin's projections in the DFT code, Ir's d orbitals hold 8.46 electrons, and dxy + dx²−y² − (dxz + dyz)/2 − dz² is +0.02, with z along the axis of Vzz. These counts move charge from anions to cations, so they compare only between sites with like neighbours, and to about 0.03 electron. A positive imbalance makes Vzz more positive, but uneven p orbitals, which aren't counted, often outweigh it.", "The gradient at Pt is what is left of large parts that cancel.", "The gradient at Ir is less sure than the known error says.", "At Li1, Li2, Pt, Cd and In, a coarser mesh of k-points may change the gradient by up to a quarter, or by 0.04 × 10²¹ V/m² where it is small.", "At Li2 the asymmetry comes out as 0.00, and 7Li's coupling and highest NQR line as 0.028 and 0.014 MHz. Only Vzz is given as a value, and it shows only that the gradient is near zero, since in a metal so small a one may be mostly the k-mesh's noise.", "Where the asymmetry is near 1, Vzz's sign and axis say little."]}, "run_times": {"this_property": ["r²SCAN single point with electric field gradients (8 atoms, 2,916 k-points): 76 s on 4 vCPUs (Intel Xeon).", "r²SCAN single point with electric field gradients on a coarser k-mesh as a check (8 atoms, 1,372 k-points): 62 s on 4 vCPUs (Intel Xeon).", "r²SCAN single point (8 atoms, 640 k-points): 52 s on 4 vCPUs (Intel Xeon).", "Together these used 13 vCPU-minutes."]}}